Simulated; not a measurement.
{"formula": "Rb3P2Br9", "space_group": "P-3m1", "property": "Bader charges", "method": {"name": "r²SCAN+rVV10, with Bader's analysis of the density", "program": "our DFT code", "known_error": "In our tests on over 100 crystals, our DFT code's and VASP's mean charges of an element differed by 0.01 e in the median, and by about 0.3 e at most, in perchlorates, where our DFT code's match a calculation with all the electrons."}, "notes": ["Sites are numbered by element in the order of the structure's list, and are given only where an element's atoms differ by 0.05 e or more.", "A Bader charge is not an oxidation state: in a salt it's usually smaller, and in an alloy it also counts how the atoms share the space.", "Our own script averages the atoms' charges, and gives any maximum of the density on a bond between two like atoms of a non-metal or metalloid to those atoms.", "The remaining notes are on the crystal's structure and ground state.", "The gap of a halide in r²SCAN+rVV10 is typically 25 to 35% too narrow, by our tests."], "structure": {"cell": {"a": 7.41, "c": 9.08}, "sites": [["Rb", "1a", 0, 0, 0], ["Rb", "2d", "1/3", "2/3", 0.3176], ["P", "2d", "1/3", "2/3", 0.8102], ["Br", "3e", 0.5, 0, 0], ["Br", "6i", 0.175, 0.825, 0.6678]], "relaxed_in": "r²SCAN+rVV10", "starting_structure": "a calculated one, made by putting other elements into a structure from the Materials Project or the Crystallography Open Database and relaxing it with the learned potential PET-OMat"}, "values": {"mean_charges_e": {"Rb": 0.87, "P": 0.86, "Br": -0.48}, "charges_of_unlike_sites_e": {"Br1": -0.55, "Br2": -0.45}, "mean_basin_volumes_Å3": {"Rb": 28.5, "P": 14.1, "Br": 35.3}}, "ground_state": {"method": "r²SCAN+rVV10", "program": "our DFT code", "energy_above_hull_meV_per_atom": 0, "magnetic_order": "none"}, "run_times": {"this_property": ["Our DFT code, r²SCAN+rVV10 single point with Bader charges (14 atoms, 100 k-points): 33 s on 4 vCPUs (Intel Xeon)."]}}